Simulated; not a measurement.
{"formula": "LuPt2Cu3", "space_group": "R3m", "property": "orbital make-up of the electronic states", "method": {"name": "r²SCAN, with Löwdin's projections of the states", "program": "our DFT code", "known_error": "In our tests on 61 crystals, our DFT code and VASP agreed within 0.05 eV on a centre and 1 point on a share nine times in ten, but another choice of orbitals often changes a share by 10 to 60% of itself, and typically moves a centre by 0.1 eV, or by 0.3 for an early metal's d and 0.7 for a metal's p."}, "notes": ["Our DFT code projects the states on free atoms' orbitals, made orthogonal by Löwdin's method, and our own script averages over energy, so counts and shares are approximate.", "A shell's centre is the mean energy of the middle 80% of its filled states, over all its element's atoms, and its marks are the means around their 10% and 90% points. Its count includes its share of the bonds, so a formally empty shell has one too.", "Energies are from the Fermi level, and states are counted down to −12 eV, or −17 for Lu 5d. A shell may have gaps between its marks, so its centre is a mean and needn't be a level. Weight in a distant band can pull a mark far out, and the centre too.", "Densities of states are of both spins, and are converged to about 5%, except beside narrow peaks and in dips. Those at the Fermi level are averaged over about 0.1 eV, so beside a steep edge they take in its tail.", "The d shell of Lu is wide enough to take in part of the neighbours' states, so its weight in the filled states and at the Fermi level can be too high.", "r²SCAN puts Lu's filled 4f levels too high, so their centre is too shallow.", "These states are calculated without spin–orbit coupling, which would split Lu 4f and Pt 5d."], "caution": "Some of these results are doubtful; see the notes after them.", "structure": {"cell": {"a": 4.917, "c": 12.764}, "sites": [["Lu", "3a", 0, 0, 0], ["Pt", "3a", 0, 0, 0.2286], ["Pt", "3a", 0, 0, 0.6311], ["Cu", "9b", 0.1662, 0.8338, 0.4644]], "relaxed_in": "r²SCAN", "starting_structure": "a calculated one, made by putting other elements into a structure from the Materials Project or the Crystallography Open Database and relaxing it with the learned potential PET-OMat"}, "values": {"filled_shells": {"Lu 5d": {"electrons_per_atom": 2.3, "centre_eV": -3.43, "lower_mark_eV": -6.0, "upper_mark_eV": -0.7}, "Lu 4f": {"electrons_per_atom": 14.0, "centre_eV": -4.66, "lower_mark_eV": -4.8, "upper_mark_eV": -4.5}, "Pt 5d": {"electrons_per_atom": 9.1, "centre_eV": -3.19, "lower_mark_eV": -5.3, "upper_mark_eV": -1.2}, "Cu 3d": {"electrons_per_atom": 9.7, "centre_eV": -3.08, "lower_mark_eV": -4.6, "upper_mark_eV": -1.7}}, "states_at_the_fermi_level_per_eV_per_atom": 0.3, "mean_states_per_eV_per_atom_in_ranges_from_the_fermi_level": {"−1.5 to 0 eV": 0.68, "−0.3 to 0 eV": 0.27, "0 to 0.3 eV": 0.41, "0 to 1.5 eV": 0.4}, "shares_at_the_fermi_level_percent": {"Pt 5d": 22, "Lu 5d": 20, "Cu 3d": 14, "the rest": 44}, "states_at_the_fermi_level_per_eV_per_atom_of_its_element": {"Lu 5d": 0.36, "Lu 4f": 0.002, "Pt 5d": 0.2, "Cu 3d": 0.083}}, "ground_state": {"method": "r²SCAN", "program": "our DFT code", "energy_above_hull_meV_per_atom": 33, "magnetic_order": "none"}, "notes_on_the_results": {"notes": ["Within 1.5 eV of the Fermi level the density of states, per eV and atom and averaged over about 0.1 eV, is highest (1.69) at −1.15 eV. Within 1.5 eV of the Fermi level it is lowest (0.26) at −0.25 eV.", "The rest of the states lies in shells that aren't named, such as most elements' outer s, or in no orbital, as between the atoms. At the Fermi level it is so large that the named shells are a poor description. Most metals' empty p shells aren't projected on, so their neighbours' counts and shares take in part of that weight."]}, "run_times": {"this_property": ["Our DFT code, r²SCAN single point with density of states (6 atoms, 9×9×9 k-mesh, 16×16×16 k-mesh for the density of states): 34 s on 16 vCPUs (Intel Xeon)."]}}